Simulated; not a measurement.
{"formula": "MnCo5", "space_group": "Cmmm", "property": "relaxed structure and formation energy", "method": {"name": "r²SCAN", "program": "dft", "known_error": "On magnetic metals in our tests, it missed measured formation enthalpies by 0.08 eV per atom and volumes by 2% on average. Its competing phases and elements may have used any of our builds. Put on one zero, their energies agreed within 0.13 meV per atom in nine of ten, but about one magnetic run in fifty ended in another state."}, "notes": ["A learned potential took the relaxation's first steps, and DFT finished it. No distortion of lower symmetry was looked for, except any that an order of spins or orbitals brings, so the crystal may be unstable against one.", "The hull is built from a list of measured and predicted phases of these elements, in the same method. Most of those were relaxed by a learned potential and then loosely by DFT, which in a few left the potential's cell as it was.", "In our tests the cohesive energies of 22 transition metals missed by 0.4 eV per atom on average, and a compound carries its elements' errors in proportion.", "The states at the Fermi level are averaged over about 0.1 eV.", "A label such as Co1 counts that element's sites, in the structure's order.", "The formation energy is relative to antiferromagnetic δ-Mn (lower in r²SCAN than its usual form) and ferromagnetic fcc Co (lower in r²SCAN than its usual form).", "Our list of phases has no other structure of this formula, so none was compared.", "r²SCAN puts the magnetic metals Cr, Fe and Co too low in energy beside many of their compounds, so one that has been made can seem unstable, most of all where that element is among its competing phases. In our tests, the formation energies of CoSb, Co₂P, Zr₂Co, HfCo₂, FeGe, FeSi and Cr₃Si lay about 0.1 to 0.2 eV per atom above measured ones, but those of Pt's alloys with Cr or Fe (CrPt₃, FePt, FePt₃ and Fe₃Pt) lay about as far below.", "r²SCAN can give a metal moments that are too large, or that the real one lacks, and can choose the wrong order."], "values": {"formation_energy_eV_per_atom": 0.0, "energy_above_hull_meV_per_atom": 76, "cohesive_energy_eV_per_atom": 4.48, "band_gap_eV": 0.0, "states_at_fermi_level_per_eV_per_atom": 0.67, "unenhanced_sommerfeld_coefficient_mJ_per_K2_per_mol_of_atoms": 1.59, "density_g_per_cm3": 8.55, "volume_Å3_per_atom": 11.32, "magnetic_order": "ferromagnetic", "kind_of_order_is_decided_in_this_method": true, "net_moment_μB_per_formula_unit": 12.5, "dimensions_of_bonding": 3, "is_polar": false, "nearest_neighbours_Å": {"Co–Co": 2.41, "Mn–Co": 2.54}, "neighbours": {"Mn": "12 Co (4 at 2.54, 4 at 2.55 and 4 at 2.56 Å) [cuboctahedron]", "Co1": "4 Mn at 2.54 Å and 8 Co (4 at 2.55 and 4 at 2.56 Å) [cuboctahedron]", "Co2": "10 Co at 2.41 to 2.56 Å and 2 Mn at 2.56 Å [cuboctahedron]", "Co3": "10 Co at 2.43 to 2.55 Å and 2 Mn at 2.55 Å [cuboctahedron]"}, "shortest_distances_of_other_pairs_Å": {"Mn–Mn": 3.59}, "lowest_mixture_of_other_formulas": [{"formula": "MnCo2", "space_group": "Cmmm", "share_of_atoms": 0.5, "formation_energy_eV_per_atom": -0.151, "structure_is_from": "our own calculations"}, {"formula": "Co", "share_of_atoms": 0.5}], "energy_above_that_mixture_meV_per_atom": 76}, "structure": {"cell": {"a": 3.591, "b": 10.524, "c": 3.594}, "sites": [["Mn", "2a", 0, 0, 0], ["Co", "2c", 0.5, 0, 0.5], ["Co", "4i", 0, 0.3265, 0], ["Co", "4j", 0, 0.1716, 0.5]], "relaxed_in": "r²SCAN", "before_relaxation": {"source": "a calculated one from the Alexandria database", "space_group": "Cmmm", "cell": {"a": 3.51, "b": 10.845, "c": 3.547}, "sites": [["Mn", "2a", 0, 0, 0], ["Co", "2c", 0.5, 0, 0.5], ["Co", "4i", 0, 0.3271, 0], ["Co", "4j", 0, 0.1711, 0.5]]}}, "run_times": {"relaxation_and_ground_state": ["The learned potential PET-OMat, first guess at the structure, which DFT may not use (6 atoms): 7 s on 4 vCPUs (AMD EPYC).", "r²SCAN single point, 14 runs (6 atoms, spin-polarised): from 9 s (160 k-points) to 43 s (1,344 k-points) on 4 vCPUs (AMD EPYC), summing to 5.1 min.", "r²SCAN single point, 20 runs (12 atoms, spin-polarised, light settings): from 8 s (324 k-points) to 23 s (378 k-points) on 16 vCPUs (AMD EPYC), summing to 4.0 min.", "r²SCAN relaxation, 7 runs (spin-polarised): from 14 s (6 atoms, 540 k-points, 6 steps) to 30 s (12 atoms, 288 k-points, 7 steps) on 16 vCPUs (AMD EPYC), summing to 2.4 min.", "r²SCAN single point with band energies (6 atoms, 1,344 k-points, bands at 491 k-points, spin-polarised): 20 s on 16 vCPUs (AMD EPYC).", "Together these used 2.2 vCPU-hours."]}}